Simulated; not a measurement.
{"material": "A free film of monoclinic (P2₁/c) HfO2 with (011) faces, 8 layers of cations thick, at its crystal's own lattice, with 1 × (O added as a peroxide) on each face of the cell", "series": ["A free film of monoclinic (P2₁/c) HfO2 with (011) faces, 8 layers of cations thick, at its crystal's own lattice, with both faces ended alike. What changes is the ending.", "A free film of a compound in the phase monoclinic (P2₁/c) with (011) faces, 8 layers of cations thick, at its crystal's own lattice, with 1 × (O added as a peroxide) on each face of the cell. What changes is the compound.", "A free film of monoclinic (P2₁/c) HfO2 with (011) faces, 8 layers of cations thick, at its crystal's own lattice, with n × (O added as a peroxide) on each face of the cell. What changes is the number n.", "A free film of HfO2 with faces that come from the fluorite cube's {110}, 8 layers of cations thick, at its crystal's own lattice, with 1 × (O added as a peroxide) on each face of the cell. What changes is the phase and its face."], "method": "Plane-wave PAW DFT in VASP 6.6.1, with static nuclei and a 600 eV cutoff, on a neutral periodic film of Hf16O34 with 14 Å of vacuum and a dipole correction. It was cut from the crystal's r²SCAN+rVV10 structure (indexed on a cell of 5.087, 5.183 and 5.249 Å at 90.0°, 99.3° and 90.0°), with a face of 5.087 × 7.377 Å at 83.4°. Energies are on a 3×1 k-mesh that is shifted off Γ. Levels are on a 2×2 one with Γ, which can miss a band's edge, and so are HSE06's energies, as differences from r²SCAN+rVV10's. One-shot HSE06 is HSE06's energy and levels on r²SCAN+rVV10's orbitals, without self-consistency. There is no vibrational energy, substrate or electrode. The learned potential PET-MAD, with an electrostatic term of ours, relaxed 492 arrangements of a face on 2 cuts of the crystal, with the inside held, and then 56 whole films. It also relaxed 3 starts made from the forms that like films take at another thickness or strain, in a smaller cell or in a like compound. With steps from PET-MAD, r²SCAN+rVV10 relaxed 3 structures, and this is the lowest that keeps the phase. The others ended +0.05 and +0.09 eV from it. No larger cell was searched, and no other phase unless this film or a like one fell into it. Every atom was free, with no symmetry. The other functionals' values are single points on that structure and on its crystal's. By our own marks, a film keeps its phase if at most a twentieth of its middle layers' bonds break, as few are new, and as vectors they lie within 0.42 Å of the crystal's on average. A bond that moves by over 1.2 Å counts as broken.", "known_errors": ["We have no measured energy for this sort of ending.", "The crystals' ionisation energies in HSE06, one-shot or self-consistent, against 9 from photoemission on oxides and GaN: 7% off on average (our mark is 10%), and 3 are too large in size; the changes between them are 71% off (mark 50%), and 24 of 27 go the right way. This missed our marks.", "A search with twice the effort, from another seed, found a lower form, by over 0.02 J/m², in 3 of 34 films with an ending or moved ions that keep their phase. The largest gain was 0.09 J/m², or 8% of their mean surface energy.", "The records give the forms so found, but a film with no such start may have missed as much.", "In PBEsol, Quantum ESPRESSO's energies for each area differ from VASP's by 1.1% on average, in 82 of our bare films.", "On average over the 348 of our bare HfO2 films that had both, one-shot HSE06 differs from self-consistent HSE06 by 0.3% in the energy for each area, +0.05 eV (+0.6%) in the ionisation energy and +0.13 eV (+2.5%) in the gap.", "Another code, our DFT code, with its own PAW files, puts the polar, antipolar and tetragonal crystals' r²SCAN+rVV10 energies over the monoclinic's within 2.1 meV per cation of VASP's, and within 3.5%."], "thickness_at_the_crystal's_density_nm": 1.47, "r²SCAN+rVV10_phase": "Of the 78 bonds that its middle has as cut, it has broken 0, and it has made 0 new. As vectors they lie 0.06 Å from the crystal's. The coordination there is 6.8. So it keeps its phase.", "energies": {"about": "The film's energy over that of its crystal and the gases, for the area of its two faces, so it's their mean. The cell takes up 1 O2, as free molecules at 0 K.", "surface_energy_J_per_m2": {"r²SCAN+rVV10": 2.004, "r²SCAN": 1.806, "PBEsol": 1.637, "LDA": 1.74, "one-shot HSE06": 1.715, "HSE06": 1.708, "spread_as_percent_of_the_main_value": 18}, "the_compound's_usual_phase": "monoclinic (P2₁/c)", "the_film's_energy_over_that_phase's_crystal_and_the_gases_meV_per_cation": {"r²SCAN+rVV10": 582.7, "r²SCAN": 525.1, "PBEsol": 476.1, "LDA": 505.9, "one-shot HSE06": 498.8, "HSE06": 496.6}, "coverage": "2.68 × (O added as a peroxide) per nm²", "energy_of_the_change_from_the_bare_film_eV": {"for": "each (O added as a peroxide)", "r²SCAN+rVV10": 0.046, "r²SCAN": 0.125, "PBEsol": 0.006, "LDA": -0.215, "one-shot HSE06": 0.235, "HSE06": 0.228, "methods_agree_on_the_sign": "no"}}, "r²SCAN+rVV10_stress": {"about": "The film's stress beyond its crystal's, as the mean of its two faces. It's positive where a face would shrink, and x is along the cell's first axis.", "surface_stress_N_per_m": {"xx": -1.63, "yy": 1.58, "xy": 0.68}}, "levels_eV": {"the_top's_vacuum_over_the_bottom's": {"r²SCAN+rVV10": 0.0, "r²SCAN": 0.0, "PBEsol": 0.0, "LDA": 0.0, "HSE06": 0.0}, "about_the_edges": "Against the vacuum beside each face. The film's own edges are its last filled and first empty levels, wherever in the film they lie. The crystal's edges are those of the bulk, placed by the mean potential at the middle layers' cations, so they leave out surface states and confinement.", "the_film's_own_edges": {"r²SCAN+rVV10": {"top": {"ionisation_energy": 7.17, "electron_affinity": 3.0}, "bottom": {"ionisation_energy": 7.17, "electron_affinity": 3.0}, "gap": 4.18}, "one-shot HSE06": {"top": {"ionisation_energy": 8.02, "electron_affinity": 2.53}, "bottom": {"ionisation_energy": 8.03, "electron_affinity": 2.53}, "gap": 5.49}, "HSE06": {"top": {"ionisation_energy": 8.02, "electron_affinity": 2.63}, "bottom": {"ionisation_energy": 8.02, "electron_affinity": 2.63}, "gap": 5.39}}, "the_crystal's_edges": {"r²SCAN+rVV10": {"top": {"ionisation_energy": 7.69, "electron_affinity": 3.13}, "bottom": {"ionisation_energy": 7.69, "electron_affinity": 3.13}, "gap": 4.56}, "one-shot HSE06": {"top": {"ionisation_energy": 8.42, "electron_affinity": 2.67}, "bottom": {"ionisation_energy": 8.42, "electron_affinity": 2.67}, "gap": 5.75}, "HSE06": {"top": {"ionisation_energy": 8.43, "electron_affinity": 2.77}, "bottom": {"ionisation_energy": 8.43, "electron_affinity": 2.77}, "gap": 5.65}}, "change_in_the_crystal's_ionisation_energy_from_the_bare_film_as_the_faces'_mean": {"r²SCAN+rVV10": 1.33, "one-shot HSE06": 1.32, "HSE06": 1.41, "methods_agree_on_the_sign": "yes"}, "a_triplet's_energy_over_this_state_in_r²SCAN+rVV10": "about 3.5. "}, "r²SCAN+rVV10_structure": {"about": "Coordinations are Hoppe's effective ones, with their weighted bond lengths. An anion's charge is Bader's, with its hydrogens'. A face's anions are those down to 1.2 Å under its outer layer of cations.", "space_group_within_0.05_A": "P-1", "its_cut_leaves_two_like_faces": true, "the_crystal": {"coordination": 6.8, "bond_A": 2.125, "bader_charge_e": 2.65, "anions": ["4 O on 3 cations at 2.08 Å, -1.30 e", "4 O on 4 cations at 2.19 Å, -1.35 e"]}, "layers_of_cations_from_the_top": {"coordination": [5.5, 6.4, 6.8, 6.8, 6.8, 6.8, 6.4, 5.5], "bond_A": [2.067, 2.118, 2.126, 2.127, 2.127, 2.126, 2.118, 2.067], "bader_charge_e": [2.59, 2.63, 2.65, 2.65, 2.65, 2.65, 2.64, 2.59]}, "spacings_between_them_A": [1.325, 2.222, 1.499, 2.156, 1.499, 2.222, 1.325], "their_changes_from_the_crystal's_percent": [-13.0, 3.8, -1.6, 0.8, -1.6, 3.8, -13.1], "each_face's_anions_and_any_foreign_ones_inside": {"top": ["1 O on 2 cations at 1.96 Å, -1.20 e", "3 O on 3 cations at 2.09 Å, -1.31 e", "1 O of a peroxide on 1 cation at 2.02 Å, -0.59 e", "1 O of a peroxide on 3 cations at 2.30 Å, -0.77 e"], "bottom": ["1 O on 2 cations at 1.96 Å, -1.20 e", "3 O on 3 cations at 2.09 Å, -1.31 e", "1 O of a peroxide on 1 cation at 2.02 Å, -0.59 e", "1 O of a peroxide on 3 cations at 2.30 Å, -0.77 e"]}, "cell_A": [[5.087, 0.0, 0.0], [0.849, 7.328, 0.0], [0.0, 0.0, 29.4]], "fractional_positions": {"O": "0.7164 0.0687 0.7622; 0.2360 0.4965 0.7265; 0.8526 0.1536 0.7241; 0.7344 0.6484 0.7155; 0.2311 0.8579 0.6940; 0.4132 0.1659 0.6822; 0.9083 0.3642 0.6565; 0.8056 0.8877 0.6516; 0.4333 0.5133 0.6461; 0.3148 0.9934 0.6024; 0.9466 0.6249 0.5975; 0.8455 0.1414 0.5917; 0.3423 0.3410 0.5638; 0.4959 0.6620 0.5605; 0.9930 0.8635 0.5319; 0.8878 0.3813 0.5278; 0.5213 0.0062 0.5221; 0.3975 0.4972 0.4779; 0.0308 0.1221 0.4722; 0.9256 0.6398 0.4681; 0.4228 0.8414 0.4396; 0.5765 0.1624 0.4361; 0.0733 0.3619 0.4083; 0.9722 0.8783 0.4025; 0.6039 0.5099 0.3975; 0.4856 0.9899 0.3539; 0.1133 0.6155 0.3484; 0.0106 0.1390 0.3435; 0.5058 0.3372 0.3178; 0.6878 0.6453 0.3060; 0.1844 0.8548 0.2845; 0.0661 0.3496 0.2760; 0.6828 0.0066 0.2735; 0.1996 0.4357 0.2378", "Hf": "0.5924 0.9196 0.7103; 0.5811 0.3965 0.7063; 0.0696 0.6232 0.6718; 0.0800 0.0918 0.6547; 0.6771 0.4205 0.5933; 0.6839 0.8760 0.5820; 0.1561 0.1265 0.5413; 0.1605 0.5852 0.5321; 0.7582 0.9181 0.4679; 0.7626 0.3769 0.4587; 0.2349 0.6273 0.4180; 0.2416 0.0828 0.4067; 0.8388 0.4114 0.3453; 0.8492 0.8799 0.3282; 0.3378 0.1066 0.2937; 0.3263 0.5836 0.2897"}}, "run_times": ["a crystal's r²SCAN+rVV10 relaxation in VASP, with steps from PET-MAD (12 atoms): 473 s on 16 vCPUs (AMD EPYC).", "a search of the faces with the learned potential PET-MAD, 7 runs (48 to 50 atoms): 98 to 196 s each on 16 vCPUs (AMD EPYC, Intel Xeon).", "a film's r²SCAN+rVV10 relaxation in VASP, with steps from PET-MAD, 4 runs (48 to 50 atoms): 456 to 1,243 s each on 16 vCPUs (AMD EPYC, Intel Xeon).", "relaxations with the learned potential PET-MAD, 6 runs (48 to 50 atoms): 20 to 44 s each on 8 vCPUs (AMD EPYC, Intel Xeon).", "a film's single points in VASP, in r²SCAN+rVV10, r²SCAN, PBEsol and the LDA, with Bader's charges by critic2, 2 runs (48 to 50 atoms): 907 to 1,175 s each on 16 vCPUs (AMD EPYC).", "a film's r²SCAN+rVV10 single point in VASP, as a triplet (50 atoms): 3,466 s on 16 vCPUs (AMD EPYC).", "a film's one-shot HSE06 single point in VASP, after one in r²SCAN+rVV10, 2 runs (48 to 50 atoms): 457 to 940 s each on 16 vCPUs (AMD EPYC, Intel Xeon).", "a film's HSE06 single point in VASP, after one in r²SCAN+rVV10, 2 runs (48 to 50 atoms): 3,229 to 4,033 s each on 32 vCPUs (AMD EPYC).", "a crystal's single points in VASP, in r²SCAN+rVV10, r²SCAN, PBEsol and the LDA, with Bader's charges by critic2 (12 atoms): 224 s on 8 vCPUs (AMD EPYC).", "a crystal's one-shot HSE06 single point in VASP, after one in r²SCAN+rVV10, 2 runs (12 atoms): 135 to 172 s each on 8 vCPUs (AMD EPYC).", "a crystal's HSE06 single point in VASP, after one in r²SCAN+rVV10, 2 runs (12 atoms): 583 to 598 s each on 32 vCPUs (AMD EPYC).", "a crystal's single points in VASP, in r²SCAN+rVV10, r²SCAN, PBEsol and the LDA, with Bader's charges by critic2 (12 atoms): 176 s on 16 vCPUs (AMD EPYC).", "a molecule's r²SCAN+rVV10 relaxation in VASP, with steps from PET-MAD, and its single points in the other functionals (2 atoms): 832 s on 16 vCPUs (AMD EPYC)."]}